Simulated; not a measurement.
{"formula": "Cr8Mn", "space_group": "I4/mmm", "property": "magnetic moments under pressure", "method": {"name": "r²SCAN, from cells of slightly less and more volume with the shape and atoms relaxed, at 0 K", "program": "dft", "known_error": "In our tests of r²SCAN on three strongly magnetic metals, the net moment's fall with pressure was within 12% of the measured one in two of them, but three times too small in YFe₂, and in 29 crystals whose d ln m/d ln V was 1 or more, another meta-GGA found no magnetic order in half, and typically differed by a factor of two in the rest."}, "notes": ["r²SCAN can give V, Cr or Mn moments that are too large, or that the real metal lacks, and may then make it far too soft. In one test, on ten metals in which a third or more of the atoms were of those elements and had at least 1 μB, three bulk moduli were 24 to 43% below the measured ones, and the rest within 18%.", "The remaining notes are on the crystal's structure and ground state.", "r²SCAN puts the magnetic metals Cr, Fe and Co too low in energy beside many of their compounds, so one that has been made can seem unstable, most of all where that element is among its competing phases.", "r²SCAN can give a metal moments that are too large, or that the real one lacks, and can choose the wrong order.", "r²SCAN's large moments on Cr made several metals' volumes over 5% too large in our tests."], "values": {"log_moment_slope_with_log_volume": 1.72, "hydrostatic_bulk_modulus_GPa": 81.5}, "structure": {"cell": {"a": 8.919, "c": 2.971}, "sites": [["Cr", "8h", 0.3325, 0.3325, 0], ["Cr", "8i", 0.3332, 0, 0], ["Mn", "2a", 0, 0, 0]], "relaxed_in": "r²SCAN", "starting_structure": "a calculated one from the Alexandria database"}, "ground_state": {"method": "r²SCAN", "program": "dft", "energy_above_hull_meV_per_atom": 18, "magnetic_order": "antiferromagnetic"}, "notes_on_the_results": {"notes": ["With 2% less and more volume (steps of 0.02 in ln V), and the shape and atoms relaxed, in the same magnetic order, the pressure changes by +1.69 and −1.57 GPa, which is a bulk modulus of 81.5 GPa. Each 1% of volume changes a by 0.35% and c by 0.29%.", "The integral of the spin density's size, which is 2.86 μB per atom, changes by −3.51% when squeezed and by +3.35% when stretched, so d ln m/d ln V is 1.72."]}, "run_times": {"this_property": ["r²SCAN relaxation in a fixed cell, 5 runs (18 atoms, 352 k-points, spin-polarised): from 16 s (1 step) to 42 s (3 steps) on 16 vCPUs, summing to 2.3 min."]}}